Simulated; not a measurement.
{"material": "amorphous Si₇₈Ca₂₂ oxide", "family": "silicate glasses and oxynitrides", "design": {"base": "Si", "second": "Ca", "second_percent": 22, "third": null, "third_percent": 0, "fourth": null, "fourth_percent": 0, "nitrogen": 0}, "nominal_atomic_percent": {"Ca": 7.91, "O": 64.03, "Si": 28.06}, "method": "One cell of this glass, which learned potentials quenched from the melt and DFT then relaxed. One cell's values scatter about the glass's. Springs kept the hot anions from pairing. So fast a quench leaves more disorder than a real glass has, and the composition may really crystallise or unmix. VASP then calculated the cells in r²SCAN+rVV10 at one k-point, without spin. A cell counts as relaxed if no force is over 0.15 eV/Å. A learned potential proposes how the ions follow a strain or a field, and directions in which it slides are pinned. That can leave one cell's modulus a fifth too high. The moduli are Voigt's averages, an upper bound. Neighbours are counted within 1.32 times the cation's usual distance to its three nearest anions, and their means are over the cations. The mean bond length averages each kind of bond's median. The formation energy is from the elements' crystals and molecules, whose runs had their own cutoff and k-meshes, with no correction. The electrons' responses are plain r²SCAN's. The spectrum is of independent electrons on a finer mesh, with the empty bands raised by HSE06's shift. Tauc's line is fitted where α is 30,000 to 200,000 per cm, and no gap is given where it ends well below the cells' lowest transitions. The index is at 633 nm, from ε∞ in a finite field, with that spectrum's dispersion.", "check_against_measurements": {"summary": "Against measurements on dense films and bulk glasses of oxides and oxynitrides, this method's mean error, and its root-mean-square error in a change, were: density 1% low and 5% (45 cases); Young's modulus 18% low and 21% (29 cases); index 1% high and 3% (34 cases); dielectric constant κ 3% low and 37% (76 cases); Tauc gap 13% low and 23% (31 cases, and 1 with no value). Over amorphous materials of all sorts, they were 1% high and 2% for 50 bond lengths, and 1% high and 13% for 53 coordination numbers. No formation energy or thermal conductivity was compared.", "properties": {"density": {"bar": "met", "least_change_taken_as_resolved": "12%"}, "Young's modulus": {"bar": "missed, with an error in a change of 21% (23% among films), against a bar of 11% and 64% for predicting no change", "least_change_taken_as_resolved": "26%"}, "refractive index": {"bar": "missed, with an error in a change of 4.1% among films, against a bar of 3.5% and 19% for predicting no change", "least_change_taken_as_resolved": "7%"}, "dielectric constant κ": {"bar": "missed, with an error in a change of 37% (45% among films), against a bar of 15% and 90% for predicting no change", "least_change_taken_as_resolved": "57%"}, "Tauc gap": {"bar": "missed, with an error in a change of 23%, against a bar of 9% and 39% for predicting no change", "least_change_taken_as_resolved": "26%"}, "mean bond length": {"bar": "missed, with an error in a change of 2.7% among films, against a bar of 2% and 22% for predicting no change", "least_change_taken_as_resolved": "4%"}, "mean coordination number": {"bar": "missed, with an error in a change of 13% (15% among films), against a bar of 10% and 69% for predicting no change", "least_change_taken_as_resolved": "17%"}}}, "atoms_in_the_cell": {"Ca": 8, "O": 64, "Si": 28}, "density_g_per_cm3": 2.566, "youngs_modulus_gpa": 67.413, "mean_coordination": 4.444, "mean_bond_length_angstrom": 1.872, "formation_energy_ev_per_atom": -3.058, "static_dielectric_constant": 6.404, "refractive_index": 1.558, "tauc_gap_ev": 6.588, "bulk_modulus_gpa": 39.493, "shear_modulus_gpa": 27.731, "electronic_dielectric_constant": 2.397, "hse06_gap_between_levels_at_gamma_ev": 5.862, "failures": [], "structure_from_the_learned_potential": {"cubic_cell_side_angstrom": 11.185, "positions_angstrom": {"Ca": [[4.125, 10.89, 6.21], [5.9, 8.01, 4.207], [9.373, 8.266, 2.209], [0.865, 3.021, 7.995], [1.081, 1.569, 4.377], [1.49, 7.513, 6.889], [4.361, 5.768, 1.191], [2.056, 8.099, 10.944]], "O": [[8.156, 9.653, 7.188], [8.539, 0.119, 10.238], [5.942, 0.132, 7.398], [6.677, 6.885, 10.422], [3.8, 6.631, 7.76], [0.647, 7.812, 9.165], [11.081, 0.04, 10.915], [9.307, 10.458, 1.417], [4.38, 10.326, 1.13], [0.283, 4.902, 6.673], [2.711, 6.069, 10.749], [9.301, 2.836, 8.24], [2.189, 9.84, 6.72], [6.579, 9.949, 2.539], [1.558, 1.782, 9.698], [1.967, 10.395, 2.122], [8.818, 1.748, 1.105], [2.385, 6.596, 5.133], [1.646, 1.329, 6.688], [4.873, 4.369, 6.811], [6.536, 9.337, 11.167], [11.059, 4.926, 1.493], [4.987, 8.554, 6.278], [5.064, 8.569, 9.037], [8.244, 0.753, 3.4], [4.429, 7.79, 0.319], [4.546, 6.398, 3.378], [7.365, 3.38, 6.573], [2.772, 8.097, 2.915], [6.731, 10.504, 5.086], [0.368, 4.111, 4.075], [0.803, 9.152, 4.189], [2.301, 10.493, 10.635], [9.582, 3.864, 10.687], [10.187, 6.395, 10.666], [9.737, 8.898, 10.566], [7.444, 2.526, 10.151], [4.266, 3.084, 2.435], [1.638, 3.081, 2.17], [5.554, 3.137, 4.672], [7.848, 6.984, 3.377], [3.399, 1.471, 4.467], [9.938, 2.953, 5.748], [8.362, 0.95, 6.517], [11.085, 10.951, 5.792], [2.182, 5.568, 2.652], [8.14, 7.393, 5.931], [5.643, 0.974, 3.308], [0.792, 4.392, 10.198], [0.459, 8.28, 1.628], [6.75, 5.43, 5.147], [0.55, 10.83, 8.483], [10.818, 1.06, 2.87], [6.381, 6.746, 7.795], [7.88, 4.913, 9.035], [10.485, 8.514, 6.293], [3.26, 3.734, 0.141], [5.255, 5.01, 9.332], [9.387, 9.483, 4.074], [2.864, 4.316, 8.678], [6.45, 0.682, 0.599], [3.041, 1.287, 0.957], [9.459, 5.386, 4.847], [9.275, 7.542, 8.375]], "Si": [[0.969, 4.496, 2.621], [8.541, 3.528, 9.516], [10.32, 7.674, 9.626], [5.612, 8.159, 10.531], [9.693, 10.448, 10.997], [7.264, 10.919, 6.656], [10.713, 4.928, 11.088], [6.128, 4.095, 5.805], [6.876, 11.181, 3.625], [2.981, 6.65, 3.694], [8.117, 6.257, 4.768], [8.709, 2.493, 6.722], [3.037, 2.778, 1.42], [1.116, 0.296, 9.873], [4.193, 5.071, 8.084], [2.398, 4.625, 10.247], [4.642, 2.162, 3.772], [5.064, 7.741, 7.624], [5.973, 10.395, 1.055], [10.637, 4.438, 5.42], [1.416, 8.961, 2.708], [10.643, 9.584, 5.0], [2.904, 10.906, 0.926], [8.988, 8.289, 6.96], [6.629, 5.89, 9.149], [9.424, 0.745, 2.274], [1.114, 11.014, 6.951], [7.802, 1.28, 11.119]]}}, "structure_relaxed_by_dft": {"cubic_cell_side_angstrom": 11.131, "positions_angstrom": {"Ca": [[4.046, 10.906, 6.257], [5.875, 7.991, 4.218], [9.284, 8.246, 2.151], [0.853, 3.025, 7.972], [1.028, 1.574, 4.392], [1.459, 7.443, 6.887], [4.397, 5.674, 1.247], [2.117, 8.067, 10.891]], "O": [[8.088, 9.571, 7.184], [8.474, 0.175, 10.164], [5.911, 0.159, 7.37], [6.794, 6.869, 10.305], [3.782, 6.591, 7.703], [0.655, 7.786, 9.158], [11.003, 0.066, 10.912], [9.188, 10.446, 1.408], [4.356, 10.193, 1.049], [0.259, 4.914, 6.68], [2.775, 6.061, 10.676], [9.289, 2.754, 8.214], [2.139, 9.774, 6.735], [6.541, 9.881, 2.52], [1.52, 1.807, 9.688], [1.97, 10.367, 2.105], [8.727, 1.794, 1.105], [2.285, 6.57, 5.086], [1.639, 1.315, 6.7], [4.871, 4.323, 6.764], [6.584, 9.302, 11.093], [10.981, 4.887, 1.517], [4.932, 8.57, 6.264], [5.035, 8.499, 9.035], [8.137, 0.798, 3.388], [4.569, 7.662, 0.394], [4.519, 6.371, 3.418], [7.369, 3.341, 6.547], [2.729, 8.038, 2.848], [6.705, 10.413, 5.069], [0.417, 4.068, 4.085], [0.792, 9.141, 4.15], [2.269, 10.458, 10.56], [9.539, 3.843, 10.628], [10.112, 6.381, 10.65], [9.652, 8.884, 10.501], [7.361, 2.567, 10.089], [4.249, 3.088, 2.444], [1.616, 3.025, 2.129], [5.583, 3.049, 4.654], [7.804, 6.94, 3.314], [3.322, 1.518, 4.479], [9.937, 2.917, 5.728], [8.35, 0.9, 6.463], [11.008, 10.913, 5.766], [2.197, 5.504, 2.62], [8.111, 7.343, 5.867], [5.511, 0.884, 3.311], [0.802, 4.42, 10.163], [0.42, 8.278, 1.581], [6.735, 5.369, 5.09], [0.466, 10.807, 8.466], [10.725, 1.074, 2.869], [6.359, 6.737, 7.702], [7.906, 4.888, 8.885], [10.43, 8.477, 6.252], [3.262, 3.722, 0.142], [5.286, 5.003, 9.269], [9.315, 9.451, 4.031], [2.874, 4.281, 8.635], [6.379, 0.695, 0.601], [3.128, 1.273, 0.939], [9.437, 5.343, 4.776], [9.242, 7.472, 8.333]], "Si": [[0.974, 4.444, 2.61], [8.511, 3.507, 9.445], [10.264, 7.648, 9.601], [5.682, 8.084, 10.494], [9.605, 10.431, 10.94], [7.221, 10.845, 6.632], [10.653, 4.915, 11.053], [6.13, 4.04, 5.769], [6.804, 11.107, 3.615], [2.945, 6.616, 3.672], [8.087, 6.208, 4.702], [8.7, 2.437, 6.69], [3.038, 2.757, 1.411], [1.07, 0.318, 9.849], [4.202, 5.037, 8.038], [2.414, 4.62, 10.196], [4.593, 2.141, 3.771], [5.028, 7.723, 7.59], [5.948, 10.327, 1.029], [10.604, 4.421, 5.403], [1.389, 8.935, 2.668], [10.573, 9.548, 4.96], [2.907, 10.851, 0.896], [8.94, 8.226, 6.925], [6.665, 5.874, 9.042], [9.326, 0.779, 2.27], [1.068, 10.955, 6.947], [7.717, 1.317, 11.059]]}}, "run_times": ["melt and quench on the learned potential PET-MAD-S 1.6 (with VASP's single points, to correct its pressure), 6 runs (100 atoms): 4,132 to 8,112 s each on 4 vCPUs (AMD EPYC, Intel Xeon).", "r²SCAN+rVV10 relaxation in VASP, 6 runs (100 atoms): 493 to 1,715 s each on 16 vCPUs (AMD EPYC, Intel Xeon).", "r²SCAN response to a field in VASP, 4 runs (100 atoms): 1,079 to 2,523 s each on 16 vCPUs (AMD EPYC, Intel Xeon).", "r²SCAN response to a field in VASP (again, by damped steps, as the Born charges had missed their sum rule), 3 runs (100 atoms): 2,355 to 3,127 s each on 16 vCPUs (AMD EPYC).", "r²SCAN+rVV10 force constants in VASP, 4 runs (100 atoms): 554 to 957 s each on 16 vCPUs (AMD EPYC).", "r²SCAN+rVV10 elastic constants in VASP, 6 runs (100 atoms): 883 to 1,369 s each on 16 vCPUs (AMD EPYC, Intel Xeon).", "HSE06 levels in VASP, 4 runs (100 atoms): 143 to 207 s each on 16 vCPUs (AMD EPYC, Intel Xeon).", "r²SCAN optical spectrum in VASP, 4 runs (100 atoms): 477 to 852 s each on 16 vCPUs (AMD EPYC)."]}